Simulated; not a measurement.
{"formula": "Tl3PmDy2S6", "space_group": "C2/m", "property": "effective masses", "method": {"name": "r²SCAN+rVV10 without spin–orbit coupling or phonons, as the bare bands' conductivity masses, averaged over each edge's carriers at 300 K", "program": "Our DFT code and BoltzTraP2 26.3.1", "known_error": "We have no test with 4f electrons in the core, and in our tests against HSE06 with spin–orbit coupling, r²SCAN's mean masses were 8% off for the electrons of 12 semiconductors and 13% off for the holes of nine, which were mostly too light."}, "notes": ["A carrier's mass is the harmonic mean over directions.", "The distance to the next band is the least at one k-point, among the states within 0.1 eV of the edge.", "Spin–orbit coupling on its heavy atoms can change the masses markedly.", "Real 4f levels, which are left out, can lie within the gap, and then take the place of a band edge.", "Coordinates of k are in the reciprocal axes of the conventional cell.", "The remaining notes are on the crystal's structure and ground state.", "Pm and Dy are calculated as trivalent, with their 4f electrons held in the core, so those moments and levels are left out. Their PAW files are pslibrary's, regenerated with an added f projector that was set by agreement with VASP.", "The gap in r²SCAN+rVV10 is typically 20 to 30% too narrow, by our tests.", "The ground state's values with spin–orbit coupling are our DFT code's without it, plus the changes that VASP finds in r²SCAN, since our DFT code can't add it with our PAW files that hold 4f electrons in the core."], "caution": "Some of these results are doubtful; see the notes after them.", "structure": {"cell": {"a": 6.976, "b": 12.08, "c": 7.804, "beta": 107.33}, "sites": [["Tl", "2a", 0, 0, 0], ["Tl", "4g", 0, 0.3346, 0], ["Pm", "2d", 0, 0.5, 0.5], ["Dy", "4h", 0, 0.1667, 0.5], ["S", "4i", 0.226, 0, 0.7007], ["S", "8j", 0.238, 0.3295, 0.7024]], "relaxed_in": "r²SCAN+rVV10", "starting_structure": "a calculated one from the Alexandria database"}, "values": {"electron_mass_mₑ": 0.98, "electron_masses_by_direction_mₑ": {"along a": 0.74, "along b": 0.8, "normal to the ab plane": 2.2}, "electron_density_of_states_mass_mₑ": 3.6, "effective_density_of_conduction_states_at_300_K_per_cm3": 1.7e+20, "conduction_bottom_at": "near k = (0.55, 0.37, −0.5)", "distance_to_the_next_conduction_band_eV": 0.0, "hole_mass_mₑ": 0.36, "hole_masses_by_direction_mₑ": {"normal to the ab plane": 0.21, "along a": 0.57, "along b": 0.57}, "hole_density_of_states_mass_mₑ": 0.39, "effective_density_of_valence_states_at_300_K_per_cm3": 6.1e+18, "valence_top_at": "zone-boundary point k = (0, 0, 0.5)", "distance_to_the_next_valence_band_eV": 1.05}, "ground_state": {"method": "r²SCAN+rVV10", "program": "our DFT code", "energy_above_hull_meV_per_atom": 2, "magnetic_order_without_4f_moments": "none"}, "notes_on_the_results": {"notes": ["HSE06 puts the conduction bottom at zone-boundary point k = (0, 1, 0), so the electrons' masses may differ from these."]}, "run_times": {"this_property": ["Our DFT code, r²SCAN+rVV10 single point with band energies, 6 runs (12 atoms, 30 k-points): from 7 s (bands at 55 k-points) to 31 s (bands at 320 k-points) on 16 vCPUs (Intel Xeon), summing to 1.9 min.", "Our DFT code, r²SCAN+rVV10 single point with band energies (12 atoms, 30 k-points, bands at 1 k-point): 12 s on 4 vCPUs (Intel Xeon).", "BoltzTraP2, band interpolation and Boltzmann transport (12 atoms, 4 bands, 687 irreducible k-points): 27 s on 4 vCPUs (AMD EPYC).", "Together these used 32 vCPU-minutes."]}}